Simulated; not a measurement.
{"formula": "SrCd2Sb2", "space_group": "P-3m1", "property": "relaxed structure and ground state", "method": {"name": "r²SCANh", "program": "dft", "in_general": "The crystal is relaxed with density functional theory in a plane-wave PAW code, using r²SCANh, a hybrid of r²SCAN with a tenth of exact exchange, with spin. DFT starts from a learned potential's guess (PET-MAD or PET-OMat) where that lies near the starting structure, and from the starting structure too where the guess goes far. A few collinear magnetic orders are tried wherever a moment survives, and the relaxation keeps the starting symmetry unless such an order lowers it. All this is at 0 K, for perfectly ordered crystals, without zero-point energy, spin–orbit coupling, a Hubbard U or long-range dispersion forces. Here r²SCAN relaxes each crystal first and searches its magnetic orders. r²SCANh then relaxes it again on a coarser k-mesh, and its energy is corrected to the usual mesh by the change that r²SCAN shows between the two. That leaves an error of about 2 meV per atom in an insulator, and up to 20 in a metal. Where both functionals give a crystal no moments and a gap of over 0.15 eV, and r²SCAN shows that the coarser mesh displaces its structure, that is corrected in the same way."}, "structure": {"cell": {"a": 4.744, "c": 7.874}, "sites": [["Sr", "1a", 0, 0, 0], ["Cd", "2d", "1/3", "2/3", 0.3688], ["Sb", "2d", "1/3", "2/3", 0.748]], "relaxed_in": "r²SCANh", "starting_structure": "a measured one from the Crystallography Open Database", "before_relaxation": {"space_group": "P-3m1", "cell": {"a": 4.709, "c": 7.822}, "sites": [["Sr", "1a", 0, 0, 0], ["Cd", "2d", "1/3", "2/3", 0.3692], ["Sb", "2d", "1/3", "2/3", 0.7492]]}}, "values": {"volume_Å3_per_atom": 30.69, "density_g_per_cm3": 6.02, "formation_energy_eV_per_atom": -0.688, "band_gap_eV": 0.76, "least_direct_gap_eV": 0.78, "magnetic_order": "none"}, "measured": ["Measured at an unlisted temperature: a = 4.709 Å and c = 7.822 Å (Zeitschrift für Naturforschung B 33, 382, 1978; COD 7221362). The relaxed volume is 2.2% larger. In the measured cell, the relaxed fractional coordinates put every atom within 0.01 Å of its measured place."], "notes_on_the_results": {"notes": ["Relaxed SrCd₂Sb₂: space group P-3m1, 5 atoms in the primitive cell, 30.69 Å³ per atom, 6.02 g/cm³", "Neighbours: Sr has 6 Sb at 3.38 Å and 6 Cd at 3.99 Å. Cd has 4 Sb (3 at 2.89 and 1 at 2.99 Å), 3 Cd at 3.43 Å and 3 Sr at 3.99 Å. Sb has 4 Cd (3 at 2.89 and 1 at 2.99 Å) and 3 Sr at 3.38 Å.", "Formation energy: −0.688 eV per atom, from fcc Sr (space group Fm-3m, ferromagnetic in the lowest state that our search found in r²SCANh, unlike the real metal; the moments lower it by about 15 meV per atom), hcp Cd (space group P6_3/mmc) and rhombohedral Sb (space group R-3m).", "Magnetism: no moments.", "r²SCAN had relaxed the crystal to 30.79 Å³ per atom.", "Band gap (r²SCANh): 0.76 eV, indirect, from Γ to a point near k = (0, 0, 0.16). At their nearest, the two edges' k-points lie 0.13 Å⁻¹ apart. The least direct gap is 0.78 eV, at Γ. On this structure r²SCAN's gap is 0.35 eV, and its least direct gap is 0.39 eV. Here k is in the reciprocal axes of the conventional cell."]}, "run_times": {"this_calculation": ["r²SCAN single point, 6 runs (5 atoms): from 7 s (108 k-points, light settings) to 13 s (288 k-points) on 4 vCPUs (Intel Xeon), summing to 55 s.", "r²SCAN relaxation (5 atoms, 144 k-points, 4 steps): 10 s on 4 vCPUs (Intel Xeon).", "r²SCANh relaxation (5 atoms, 75 k-points, 3 steps): 24 s on 16 vCPUs (Intel Xeon).", "r²SCAN single point with band energies, 3 runs (5 atoms, 196 k-points): from 7 s (bands at 13 k-points) to 20 s (bands at 125 k-points) on 4 vCPUs (Intel Xeon), summing to 35 s.", "r²SCANh single point (5 atoms, 144 k-points): 15 s on 16 vCPUs (Intel Xeon).", "r²SCANh single point with band energies (5 atoms, 144 k-points, bands at 2 k-points): 29 s on 16 vCPUs (Intel Xeon).", "Together these used 25 vCPU-minutes."]}}